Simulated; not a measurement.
{"material": "amorphous Al₂SiO₅", "defect": "Nb in place of Al", "method": "These results are calculated by density functional theory, in the hybrid HSE06 unless a key names another functional. The film is modelled by 6 periodic cells, with no surface, which were chosen from 8 for a low energy, a wide gap and few dangling bonds. First the learned potential PET-MAD-S 1.6 quenched them from the melt at about 70 K/ps, with springs to keep hot anions from pairing. r²SCAN then aged each by keeping whichever of over 100 local disturbances lowered it, and r²SCAN+rVV10 relaxed it to zero stress. Plain r²SCAN then relaxed its atoms once more. Each site is a random Al atom of a cell. The film only relaxes about the defect, and isn't melted or annealed with it, so an impurity that was there during growth may be bonded otherwise. Our plane-wave PAW DFT code relaxed each charge at fixed volume and spin, first in r²SCAN (500 eV) from distorted starts and from the neighbouring charges' structures, and then in HSE06 (450 eV) from the best of those, at the k-point (¼, ¼, ¼), with Γ too for the band edges. Spin–orbit coupling and zero-point motion are left out. Charged cells have Kumagai and Oba's correction, and vertical levels that of Gake et al., both in our own code, with the film's dielectric constants from perturbation theory in r²SCAN, at Γ in one to three of its cells.", "known_error": "In our tests, mostly on vacancies, H and main-group guests in oxides and nitrides, a site's thermodynamic level in HSE06 moved by 0.05 eV in VASP at the same structures (root mean square), by 0.2 in a cell four times as large, and by 0.2 with 60% more starts, which moved a mean of six sites by 0.1. Most hardly moved, and a few by 1 eV or more. Those starts moved HSE06's vertical levels by 0.4 eV, and formation energies in both HSE06 and r²SCAN by 0.2, apart from two sites in Si₃N₄. Where we compared them, HSE06's gaps of such cells lay from about 1.5 eV under measured ones (SiO₂ and AlN) to about 1 over (Nb₂O₅), so whether a level near an edge is in a real film's gap isn't settled.", "check_against_measurements": "In HSE06, eleven vertical levels in amorphous oxides were 0.9 eV from measured absorption, photoemission and detrapping energies (root mean square), which misses our bar of 0.6, though an absorption also has the attraction that these leave out. The error in a change was 1.2 eV, against 2.1 for predicting none. HSE06's thermodynamic levels in two silicate glasses failed against redox potentials in melts: under 80% of pairs were in order, and changes were worse than predicting none. A melt compensates each charge and these cells don't, and the errors follow the defect's charge, by about 1 eV for each unit.", "warnings": ["Some of these results are doubtful; see the notes after them."], "definitions": "A level is the Fermi level at which two relaxed charges are equal in energy, whatever barrier lies between them. A vertical level keeps the atoms of its first charge, and has no attraction between electron and hole. Each method's edges are its own highest filled and lowest empty levels of the same cell with nothing added. They can be tail states, and they and the film's own traps can lie on the miscoordinated atoms that a fast quench leaves. U is the level at which a charge gains an electron less that at which it loses one. It is given only at sites where every carrier is on or beside the defect, and the spin on the Nb changes in both steps with no bond between anions made or broken, so its mean needn't be the difference of the mean levels. A carrier counts as spread if under about half of it lies in a sphere of 15 atoms' volume. So small a cell can't hold a shallow, hydrogen-like state. A state with no unpaired electron is spin-restricted. Each method has its own state of each charge, which is the lowest that it found, except that one with a spread carrier has to be 0.7 eV lower to count, and one with a carrier trapped elsewhere 0.5 eV. Charges that weren't tried can be lower, as the film itself can trap further carriers. A bond is any contact within 0.45 Å of the covalent radii's sum that no third atom bridges at over 80°. Formation energies have the Fermi level at the method's own valence edge, and exchange atoms with bcc Nb and fcc Al. They leave out what the glass itself gained, where undoing the defect shows a gain. If the Nb held all the change, its formal valence would be the charge plus 3. An atom's spin or share is that in its Voronoi cell.", "charges_tried": ["+2", "+1", "0", "−1"], "site": "3 of 6", "place_angstrom": [0.73, 4.82, 7.98], "bonds_of_the_Al_that_was_there_in_r2scan": "O at 1.76, O at 1.77, O at 1.83, O at 1.98 Å", "the_host_cells_atoms_by_number_of_bonds_in_r2scan": {"Al": {"4": 16, "5": 12}, "O": {"2": 29, "3": 41}, "Si": {"4": 13, "5": 1}}, "structure_before_relaxing_made_from_the_r2scan_host": {"lattice_angstrom": [[10.836, -0.052, -0.068], [-0.042, 11.033, 0.379], [-0.039, 0.373, 11.604]], "positions_angstrom": {"Al1": [4.49, 10.91, 2.69], "Al2": [7.6, 1.71, 7.31], "Al3": [3.92, 1.87, 10.89], "Al4": [9.33, 0.58, 4.63], "Al5": [1.07, 10.72, 7.01], "Al6": [8.08, 1.33, 10.91], "Al7": [3.64, 9.95, 5.71], "Al8": [3.08, 2.95, 3.03], "Al9": [7.51, 7.66, 7.08], "Al10": [2.18, 7.51, 7.16], "Al11": [1.83, 11.22, 3.83], "Al12": [6.96, 8.62, 1.97], "Al13": [2.19, 4.21, 10.55], "Al14": [5.76, 9.87, 7.3], "Al15": [10.49, 7.97, 8.12], "Al16": [3.35, 7.99, 3.95], "Al17": [9.15, 9.67, 6.65], "Al18": [6.52, 4.99, 7.15], "Al19": [3.69, 4.76, 7.68], "Al20": [0.63, 6.58, 3.05], "Al21": [6.01, 3.89, 3.07], "Al22": [1.27, 1.67, 9.15], "Al23": [4.48, 9.98, 11.96], "Al24": [3.67, 1.08, 7.48], "Al25": [9.79, 9.84, 0.86], "Al26": [8.98, 8.54, 3.68], "Al27": [6.01, 0.95, 4.86], "O28": [10.24, 7.44, 3.68], "O29": [5.06, 4.54, 6.18], "O30": [5.78, 8.12, 7.89], "O31": [2.93, 9.26, 12.14], "O32": [4.68, 3.32, 11.36], "O33": [6.28, 11.39, 8.22], "O34": [3.66, 9.77, 3.82], "O35": [6.63, 1.58, 10.04], "O36": [5.32, 7.27, 10.34], "O37": [10.09, 2.98, 1.81], "O38": [1.07, 9.0, 7.48], "O39": [0.77, 4.08, 6.37], "O40": [5.44, 10.29, 5.57], "O41": [0.46, 4.22, 11.29], "O42": [1.55, 10.29, 2.42], "O43": [3.02, 5.22, 11.67], "O44": [6.98, 7.52, 0.69], "O45": [7.69, 6.14, 8.09], "O46": [8.68, 1.22, 3.03], "O47": [7.25, 7.9, 3.64], "O48": [4.18, 0.28, 0.52], "O49": [7.74, 1.16, 5.55], "O50": [2.31, 2.41, 10.42], "O51": [10.23, 0.45, 0.96], "O52": [0.27, 0.42, 9.72], "O53": [9.72, 9.72, 8.47], "O54": [9.01, 9.88, 4.8], "O55": [10.26, 11.16, 6.45], "O56": [3.3, 7.43, 8.5], "O57": [2.97, 8.24, 5.68], "O58": [4.37, 3.88, 2.26], "O59": [5.69, 5.25, 0.71], "O60": [5.45, 10.11, 10.52], "O61": [1.9, 0.93, 7.68], "O62": [3.3, 1.22, 3.03], "O63": [0.28, 3.15, 8.94], "O64": [5.45, 9.47, 1.87], "O65": [0.24, 5.54, 1.71], "O66": [1.48, 5.52, 4.14], "O67": [8.82, 10.72, 10.93], "O68": [1.76, 3.27, 1.99], "O69": [2.75, 5.69, 6.45], "O70": [9.67, 4.9, 9.25], "O71": [4.7, 1.49, 6.03], "O72": [7.65, 5.92, 10.69], "O73": [6.75, 6.55, 5.87], "O74": [0.23, 9.13, 12.43], "O75": [4.26, 1.16, 9.24], "O76": [7.45, 0.59, 0.84], "O77": [3.0, 3.52, 4.79], "O78": [11.04, 1.0, 3.51], "O79": [6.07, 0.63, 3.05], "O80": [3.57, 3.02, 7.27], "O81": [3.94, 10.32, 7.51], "O82": [6.73, 5.32, 3.59], "O83": [9.31, 7.89, 6.76], "O84": [5.51, 2.81, 4.39], "O85": [8.62, 9.25, 2.06], "O86": [2.08, 10.88, 5.56], "O87": [7.45, 9.45, 6.97], "O88": [6.99, 2.94, 2.04], "O89": [8.87, 1.14, 8.38], "O90": [9.55, 7.43, 9.52], "O91": [2.03, 7.73, 2.71], "O92": [0.68, 6.58, 7.8], "O93": [9.08, 2.73, 10.78], "O94": [2.31, 4.74, 8.9], "O95": [7.19, 3.38, 7.35], "O96": [5.13, 5.57, 8.38], "O97": [4.78, 7.05, 3.93], "Si98": [5.76, 0.45, 9.37], "Si99": [4.46, 3.11, 5.73], "Si100": [4.83, 7.16, 8.81], "Si101": [6.31, 6.68, 4.28], "Si102": [10.15, 1.42, 2.19], "Si103": [8.62, 6.16, 9.44], "Si104": [10.14, 3.61, 10.1], "Si105": [9.62, 10.96, 9.47], "Si106": [6.41, 6.71, 11.4], "Si107": [1.71, 8.96, 1.54], "Si108": [1.9, 4.72, 5.42], "Si109": [0.46, 4.01, 1.42], "Si110": [4.44, 4.26, 0.63], "Si111": [7.24, 1.39, 2.17], "Nb112": [0.73, 4.82, 7.98]}}, "gap_in_hse06_ev": 5.9, "gap_in_r2scan_ev": 4.75, "levels": [{"charges": "+2/+1", "above_valence_edge_in_hse06_ev": 2.08, "below_conduction_edge_in_hse06_ev": 3.83, "above_valence_edge_in_r2scan_ev": 1.37}, {"charges": "+1/0", "above_valence_edge_in_hse06_ev": 3.72, "below_conduction_edge_in_hse06_ev": 2.18, "above_valence_edge_in_r2scan_ev": 2.87}, {"charges": "0/−1", "above_valence_edge_in_hse06_ev": 5.18, "below_conduction_edge_in_hse06_ev": 0.72, "above_valence_edge_in_r2scan_ev": 4.08}], "vertical_levels": [{"from_charge": "+2", "to_charge": "+1", "above_valence_edge_in_hse06_ev": 3.45, "below_conduction_edge_in_hse06_ev": 2.46}, {"from_charge": "+1", "to_charge": "+2", "above_valence_edge_in_hse06_ev": 0.82, "below_conduction_edge_in_hse06_ev": 5.09}, {"from_charge": "+1", "to_charge": "0", "above_valence_edge_in_hse06_ev": 5.11, "below_conduction_edge_in_hse06_ev": 0.79}, {"from_charge": "0", "to_charge": "+1", "above_valence_edge_in_hse06_ev": 2.33, "below_conduction_edge_in_hse06_ev": 3.57}, {"from_charge": "−1", "to_charge": "0", "above_valence_edge_in_hse06_ev": 2.5, "below_conduction_edge_in_hse06_ev": 3.4}], "u_by_charge_in_hse06_ev": {"+1": 1.64, "0": 1.47}, "states_in_hse06": [{"charge": "+2", "unpaired_electrons": 0, "lowest_of_the_charges_tried_at_fermi_levels": "below 2.08 eV", "formation_energy_in_r2scan_ev": -1.43, "correction_included_in_hse06_ev": 1.4, "bonds_of_the_added_Nb": "O at 1.84, O at 1.88, O at 1.91, O at 2.10, O at 2.19, O at 2.29 Å", "unpaired_electrons_tried_in_either_method": [0], "starts": {"HSE06": 1, "r²SCAN": 7}, "largest_force_ev_per_angstrom": 0.033, "relaxed_positions_of_atoms_that_moved_over_0.15_angstrom": {"Al10": [2.25, 7.86, 7.31], "Al13": [2.39, 4.09, 10.76], "Al15": [10.42, 8.15, 8.21], "Al19": [3.82, 4.68, 7.69], "O32": [4.22, 3.48, 11.26], "O38": [1.05, 9.14, 7.62], "O39": [0.63, 4.09, 6.24], "O43": [2.94, 5.43, 11.77], "O53": [9.56, 9.76, 8.46], "O69": [2.53, 5.43, 6.67], "O70": [9.84, 4.95, 9.22], "O92": [0.73, 6.71, 7.88], "O94": [2.41, 4.67, 9.02], "Si110": [4.34, 4.4, 0.67]}}, {"charge": "+1", "unpaired_electrons": 1, "carriers": "on or beside the defect", "lowest_of_the_charges_tried_at_fermi_levels": "above 2.08 eV and below 3.72 eV", "formation_energy_in_r2scan_ev": -0.06, "correction_included_in_hse06_ev": 0.41, "bonds_of_the_added_Nb": "O at 1.88, O at 1.99, O at 2.00, O at 2.14, O at 2.23, O at 2.40 Å", "atoms_with_most_spin": [{"atom": "Nb112", "spin": 0.79}], "unpaired_electrons_tried_in_either_method": [1], "starts": {"HSE06": 1, "r²SCAN": 9}, "largest_force_ev_per_angstrom": 0.032, "relaxed_positions_of_atoms_that_moved_over_0.15_angstrom": {"Al5": [1.04, 10.87, 6.99], "Al10": [2.2, 7.88, 7.32], "Al13": [2.37, 4.08, 10.71], "Al15": [10.41, 8.16, 8.19], "O32": [4.24, 3.44, 11.27], "O38": [1.03, 9.21, 7.62], "O39": [0.67, 3.88, 6.23], "O43": [2.92, 5.39, 11.78], "O50": [2.22, 2.26, 10.46], "O52": [0.24, 0.31, 9.61], "O53": [9.52, 9.76, 8.45], "O69": [2.52, 5.4, 6.63], "O92": [0.74, 6.82, 7.87], "O94": [2.48, 4.63, 9.03], "Si108": [1.86, 4.57, 5.36], "Si110": [4.33, 4.37, 0.67], "Nb112": [0.86, 4.94, 7.9]}}, {"charge": "0", "unpaired_electrons": 2, "carriers": "on or beside the defect", "lowest_of_the_charges_tried_at_fermi_levels": "above 3.72 eV and below 5.18 eV", "formation_energy_in_r2scan_ev": 2.82, "bonds_of_the_added_Nb": "O at 1.98, O at 2.07, O at 2.12, O at 2.22, O at 2.33, O at 2.42 Å", "atoms_with_most_spin": [{"atom": "Nb112", "spin": 1.58}], "unpaired_electrons_tried_in_either_method": [0, 2], "starts": {"HSE06": 1, "r²SCAN": 11}, "largest_force_ev_per_angstrom": 0.013, "relaxed_positions_of_atoms_that_moved_over_0.15_angstrom": {"Al5": [1.05, 10.91, 6.99], "Al10": [2.19, 7.9, 7.31], "Al15": [10.45, 8.11, 8.16], "O38": [1.04, 9.26, 7.59], "O39": [0.56, 3.91, 5.97], "O53": [9.55, 9.73, 8.47], "O63": [0.25, 2.99, 9.02], "O66": [1.66, 5.57, 4.07], "O69": [2.49, 5.39, 6.56], "O92": [0.8, 6.89, 7.79], "Si108": [1.85, 4.58, 5.28], "Nb112": [0.69, 4.91, 7.77]}}, {"charge": "−1", "unpaired_electrons": 1, "carriers": "on or beside the defect", "lowest_of_the_charges_tried_at_fermi_levels": "above 5.18 eV", "formation_energy_in_r2scan_ev": 6.9, "correction_included_in_hse06_ev": 0.07, "bonds_of_the_added_Nb": "O at 1.71, O at 2.04, O at 2.26, O at 2.47, O at 2.50, Si at 2.61 Å", "atoms_with_most_spin": [{"atom": "Nb112", "spin": 0.84}], "other_minima": [{"uncorrected_energy_over_this_in_hse06_ev": 0.35, "unpaired_electrons": 3}], "unpaired_electrons_tried_in_either_method": [1, 3], "starts": {"HSE06": 2, "r²SCAN": 20}, "largest_force_ev_per_angstrom": 0.036, "relaxed_positions_of_atoms_that_moved_over_0.15_angstrom": {"O29": [5.19, 4.55, 6.07], "O39": [-1.08, 4.1, 6.45], "O63": [0.19, 2.99, 9.02], "O66": [1.62, 5.6, 4.15], "O69": [2.89, 5.75, 6.42], "O70": [9.53, 4.8, 9.32], "O90": [9.65, 7.33, 9.44], "O92": [0.66, 6.61, 7.52], "O95": [7.08, 3.32, 7.5], "Nb112": [0.21, 4.62, 7.45]}}], "notes_on_the_results": {"warnings": ["HSE06 often shares a hole between two O in silica, as at five of our six sites of Al there, where spin resonance finds it on one."]}}